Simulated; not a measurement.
{"formula": "LaIrPtP2", "space_group": "P4/nmm", "property": "band gap", "method": {"name": "HSE06, without phonons or spin–orbit coupling, but for the values that name the coupling", "program": "dft", "known_error": "In our tests HSE06 closed several narrow gaps, of up to 0.3 eV, and an optical one of 0.75 eV. A zero can also be false where the real crystal has a lower symmetry."}, "structure": {"origin_choice": 2, "cell": {"a": 4.296, "c": 9.504}, "sites": [["La", "2c", 0.25, 0.25, 0.2563], ["Ir", "2c", 0.25, 0.25, 0.6074], ["Pt", "2a", 0.75, 0.25, 0], ["P", "2b", 0.75, 0.25, 0.5], ["P", "2c", 0.25, 0.25, 0.8588]], "relaxed_in": "r²SCAN", "starting_structure": "a calculated one from the Open Quantum Materials Database"}, "values": {"band_gap_eV": 0.0, "band_gap_with_spin_orbit_eV": 0.0}, "ground_state": {"method": "r²SCAN", "program": "dft", "energy_above_hull_meV_per_atom": 60, "band_gap_eV": 0.0, "band_gap_with_spin_orbit_eV": 0.0, "magnetic_order": "none"}, "notes_on_the_results": {"notes": ["When HSE06 is made self-consistent with spin–orbit coupling, there is still no gap."]}, "run_times": {"this_property": ["HSE06 single point with band energies (10 atoms, 147 k-points, bands at 9 k-points): 2.9 min on 16 vCPUs (AMD EPYC).", "r²SCAN+SOC single point with band energies (10 atoms, 144 k-points, with a search for the band edges over many further k-points): 21 s on 16 vCPUs (AMD EPYC).", "HSE06+SOC single point with band energies (10 atoms, 147 k-points, bands at 3 k-points): 5.7 min on 32 vCPUs (AMD EPYC).", "Together these used 3.9 vCPU-hours."]}}